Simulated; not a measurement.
{"title": "Selective deposition: binding and first reactions of BCl₃ [boron trichloride] on amorphous Si₃N₄ with 4.3 NH₂ and 4.3 NH per nm²", "notation": "A star marks what is bound to the surface.", "series": [{"series": "Selective deposition: BCl₃ [boron trichloride] on each surface", "what_changes": "the surface"}, {"series": "Selective deposition: each precursor on amorphous Si₃N₄ with 4.3 NH₂ and 4.3 NH per nm²", "what_changes": "the precursor"}], "method": {"slab": "The slab was cut from a glass that learned NEP potentials quenched from the melt, and that r²SCAN+rVV10 relaxed to zero stress. Its lower part is held, and the cut bonds there are capped with H. The learned PET-MAD-S 1.6 annealed both the glass and the slab's top, and r²SCAN+rVV10 then chose among several forms. For this record DFT relaxed all but the 39 held atoms of the slab's 105 (Si₃₁N₄₆H₂₈), in a periodic cell of 10.73 by 10.87 Å at 87° (1.16 nm²) that is 27.5 Å high.", "dft": "Plane-wave PAW DFT, with a cutoff of 510 eV (around which the plane waves fade out), the Γ point alone, Gaussian smearing of 0.01 eV and a dipole correction. Each gas is one molecule in a box, at the same cutoff. Structures were converged on r²SCAN+rVV10's own forces, to 0.03 eV/Å unless a doubt says otherwise, by our optimiser, in which a learned potential only chooses the next point. Each energy is then a single point with a search for lower electronic states, magnetic ones included. The values in HSE06-D3(BJ), optB88-vdW, rev-vdW-DF2 and ωB97M-V are such single points on r²SCAN+rVV10's structures, and not those methods' own minima or saddles.", "search_for_poses": "Poses of the whole molecule were proposed by the learned potential PET-MAD-S 1.6.0 and another learned potential, from 208 starts and by brief heating. DFT relaxed 7 of the lowest. The bound state is the lowest that stayed whole, of those and of the reactions' own starts, and a lower one may exist.", "search_for_reactions": "The sorts of reaction were chosen by rule, from the molecule's groups and the face's sites. Each was searched with the potential PET-MAD (PET-MAD-S 1.6, learned from r²SCAN without spin), with D3(BJ) added, from many docked starts at a few sites of each kind and from the lowest poses, by climbing from half-made bonds and by driving them. A second search with a learned potential proposed further paths. DFT followed the likeliest paths of the likeliest sorts, going by their tops and by how firmly their products are held. A product is its own path's, and a lower one may lie at another site. A saddle has a negative curvature in DFT, and was followed down on both sides. No barrier was searched for between the gas, the bound state and a path's own start. A lower path, or another reaction altogether, may exist.", "warnings": "The optimiser's points go through the program's interface for dynamics, which can warn of a trajectory's energy whenever the search jumps to an unrelated structure. A real change of electronic state at a given structure shows against its single point, and is then listed as a doubt.", "states": "All of these are r²SCAN+rVV10's, unless a key names another method. An atom's number is its place in the cell, and a bonded neighbour is any atom within about 1.3 times the sum of the covalent radii, which at a saddle can be a mere contact. Energies count from the surface before the step, with any arriving gas far away. An imaginary wavenumber is from DFT's curvature along a direction that the optimiser's model gave, so its size is a lower limit. A slab's gap and edges are those of the whole thin slab at its k-points, surface states and underside included, so they aren't the material's own. Where a molecule has no bound empty level, its LUMO is a state of its box. The dipole is the whole cell's, and is positive where its positive end is on top. Lists of vibrations hold the other atoms still, and so can give a smaller imaginary one. Positions are those of the molecule and the atoms that hold it, with the vacuum along +z."}, "known_errors": ["This method's transition states missed our check against measurements: r²SCAN+rVV10 put 18 of 19, mostly of small molecules on silicon and metals, lower against the gas than experiments do, and was off by 0.38 eV on average (76% of their mean size, or 3.7 decades in a rate at 250 °C), and rev-vdW-DF2 by 0.30 eV (59%). A second check judged r²SCAN+rVV10's mean errors by pass marks that we fixed beforehand. Its measurements are mostly of small molecules, and its desorptions mostly of weakly bound ones, near 200 K. The 55 free-energy barriers to desorption from metals were 22% off, mostly too high, which passes, but is no better than guessing one value for all (rev-vdW-DF2 was 30% off, mostly too low, and misses). Without Au and Ag r²SCAN+rVV10's error is 32%, which would miss. The 31 on bare oxides and graphite were 18% off, which passes (rev-vdW-DF2 was 29% off, and misses). The 20 prefactors of desorption were 1.5 decades off, mostly too high, which only just passes, but is no better than guessing one value for all. The 16 free-energy barriers to a first reaction on metals were 26% off, mostly too low, which misses (rev-vdW-DF2 was 26% off, mostly too low, and misses). The 14 free-energy barriers to a layer's decomposition on metals were 51% off, mostly too high, which misses, and is no better than guessing one value for all (rev-vdW-DF2 was 50% off, and misses). The worst was four times too high, in a perfect layer that left its fragments no free site, and 3 more layers gave no value. The 10 chances that a precursor reacts at a collision were 4.2 decades off, too high in 8, which misses, and is no better than guessing one value for all (rev-vdW-DF2 was 4.0 decades off, too high in 8, and misses). About half of those references are our estimates from the dose that saturates a face, whereas the calculation is for its best site. The 12 chances that H₂ or CH₄ reacts at a collision with a metal were 1.6 decades off, too high in 12, which passes (rev-vdW-DF2 was 1.0 decades off, too high in 10, and passes). The 43 full layers' densities were 27% off, which misses. On metals the outcome was right for 42 of 43 molecules that react on heating, and 18 of 27 that leave whole, which misses. Another 5 of its slowest cases hadn't ended. No rate was checked for a precursor of Mo, Ru or Hf, on a native oxide, or for any precursor on a layer.", "In r²SCAN+rVV10, 39 bound states moved by 0.02 eV on average (1% of the binding), and by 0.2 eV at most. The tops of 34 fastest reactions moved by 0.11 eV (11% of the barrier): four were lower by 0.1 to 0.5 eV, and three were higher, the worst by 0.8 and 1.2 eV. Once a slower reaction's top fell by 0.5 eV, which made it the fastest. Both searches share their potentials and their rules for sites, so they can miss the same path.", "Outside the rates, energies are electronic ones, extrapolated to no smearing, with no zero-point, thermal or entropy terms and no spin–orbit coupling. They hold for this slab and coverage, and the slab's size wasn't varied for this case.", "The face is one ideal slab, without steps, defects or impurities other than any that its description names, and it carries one such molecule in each cell.", "These are calculated steps on ideal slabs, and no forecast of whether or where a film grows, even where the methods agree. A rule that we built on such steps called 22 of 50 published cases of selective deposition rightly (44%), where always saying “no selectivity” gets 25.", "The Si₃N₄ slab isn't in its lowest form. The values here count from the slab as it was prepared, unless they say otherwise."], "doubts": ["This is one patch of 1.2 nm² of one glass, whose sites differ from each other and from other patches'. Its top has tetrahedra that share an edge, which may be unusually reactive.", "Some of these results are doubtful; see the notes after them."], "binding": {"value": {"quantity": "adsorption energy, which is negative where it binds. With its sign turned it's the barrier to desorption, if none lies in the way of adsorption", "eV": {"r²SCAN+rVV10": -1.83, "HSE06-D3(BJ)": -2.01, "optB88-vdW": -1.83, "rev-vdW-DF2": -1.74, "ωB97M-V": -1.88}, "agreement": "The slab's 5 methods with dispersion agree on the sign, and span 0.27 eV, or 15% of r²SCAN+rVV10's value."}, "relaxed_poses_above_the_lowest_in_r²SCAN+rVV10_eV": "0.00, 0.05, 0.05, 0.14, 0.14, 0.26, 0.35. These are the relaxations' own energies, before any search for a lower magnetic state.", "held_by": "1 bond between its B and the face's N and 2 hydrogen bonds between its Cl and the face's H", "shortest_distances_Å": {"its B to the face's N": 1.46, "its Cl to the face's H": 2.21}, "its_most_stretched_bond": "B–Cl, by 12%", "states": {"the surface alone": {"bonded_neighbours_Å": {"N72": "H90 1.01, Si69 1.74, Si59 1.75", "H90": "N72 1.01"}, "bader_charges_e": {"N72": -1.96, "H90": 0.37}, "gap_eV": {"r²SCAN+rVV10": 3.77, "HSE06-D3(BJ)": 4.4}, "band_edges_from_the_vacuum_eV": {"r²SCAN+rVV10": {"highest_filled": -4.53, "lowest_empty": -0.76}, "HSE06-D3(BJ)": {"highest_filled": -5.15, "lowest_empty": -0.75}}, "dipole_e_Å": 0.48}, "the free molecule": {"bonded_neighbours_Å": {"B106": "Cl107 1.74, Cl108 1.74, Cl109 1.74", "Cl107": "B106 1.74", "Cl108": "B106 1.74"}, "bader_charges_e": {"B106": 2.12, "Cl107": -0.71, "Cl108": -0.71}, "homo_lumo_gap_eV": {"r²SCAN+rVV10": 5.6, "HSE06-D3(BJ)": 6.52}}, "the bound molecule": {"bonded_neighbours_Å": {"N72": "B106 1.46, Si69 1.72, Si59 1.73", "H90": "N97 1.04", "B106": "N72 1.46, Cl109 1.87, Cl107 1.91, Cl108 1.95", "Cl107": "B106 1.91", "Cl108": "B106 1.95"}, "bader_charges_e": {"N72": -2.37, "H90": 0.47, "B106": 2.13, "Cl107": -0.74, "Cl108": -0.72, "sum over the atoms from the gas": -0.08}, "gap_eV": {"r²SCAN+rVV10": 4.0, "HSE06-D3(BJ)": 4.85}, "dipole_e_Å": -0.55}}, "vibrations": {"method": "r²SCAN+rVV10, harmonic, with imaginary wavenumbers written as negative", "moving_atoms": "H3BCl3N2", "zero_point_energy_less_the_reactants_eV": 0.1, "wavenumbers_per_cm": [3377, 3304, 3146, 1638, 1617, 1413, 1218, 855, 789, 753, 712, 654, 541, 515, 420, 328, 326, 246, 244, 224, 184, 157, 154, 134, 70, 64, 36]}, "positions_Å": "Si59 -0.09 8.59 12.45; Si69 2.14 9.37 12.85; N72 0.87 8.82 13.87; H90 0.66 5.60 14.22; N97 1.43 4.94 14.00; B106 0.85 8.34 15.25; Cl107 2.50 7.52 15.73; Cl108 -0.54 6.99 15.44; Cl109 0.47 9.67 16.51"}, "reactions": [{"sort": "exchange of its Cl with the face's N–H", "equation": "N–H* + BCl₃ → N–BCl₂* + HCl", "reacting_bonds": {"where_the_path's_search_began": "at an NH₂ bonded to one Si, with the proton brought to an NH₂ bonded to one Si", "bonds_to_form": ["B106–N97"], "bonds_to_break": ["N97–H99", "B106–Cl107"], "pairs_that_the_search_drew_together": ["H99–Cl107", "H99–N103"]}, "outcome": "Two saddles were found on the path. The product has a lower form, which DFT relaxed from another start, and the way to it wasn't calculated.", "clusters": "A value “on a cluster” is the slab's in ωB97M-V, plus the named method's less ωB97M-V's on H9BCl3N3Si2, which is cut from each structure around the reacting atoms, with H on its 5 cut bonds. A gas is its own cluster. Those runs are the DFT code's, all-electron and scalar-relativistic, with the functionals in x2c-TZVPPall with added diffuse functions, and with no counterpoise correction. CCSD(T) is on restricted Hartree–Fock orbitals, with a frozen core and frozen natural orbitals, in x2c-TZVPPall, and MP2 adds the step to x2c-QZVPPall with diffuse functions, without extrapolating. Whatever the cluster leaves out, such as most of a molecule's binding by dispersion, stays the hybrid's. As a test of the cut, the change from r²SCAN+rVV10 to ωB97M-V in the barrier differs by 0.01 eV between cluster and slab, or 2% of that value.", "values": [{"quantity": "barrier, from the bound molecule to the highest saddle", "eV": {"r²SCAN+rVV10": 0.56, "HSE06-D3(BJ)": 0.58, "optB88-vdW": 0.58, "rev-vdW-DF2": 0.55, "ωB97M-V": 0.65}, "agreement": "The slab's 5 methods with dispersion span 0.10 eV, or 18% of r²SCAN+rVV10's value."}, {"quantity": "energy of the highest saddle, from the reactants apart", "eV": {"r²SCAN+rVV10": -1.27, "CCSD(T) on a cluster": -1.22, "HSE06-D3(BJ)": -1.43, "optB88-vdW": -1.25, "rev-vdW-DF2": -1.19, "ωB97M-V": -1.24}, "agreement": "The slab's 5 methods with dispersion agree on the sign, and span 0.24 eV, or 19% of r²SCAN+rVV10's value."}, {"quantity": "reaction energy with all the products on the surface, from the reactants apart", "eV": {"r²SCAN+rVV10": -1.43, "CCSD(T) on a cluster": -1.38, "HSE06-D3(BJ)": -1.58, "optB88-vdW": -1.47, "rev-vdW-DF2": -1.33, "ωB97M-V": -1.45}, "agreement": "The slab's 5 methods with dispersion agree on the sign, and span 0.25 eV, or 17% of r²SCAN+rVV10's value."}, {"quantity": "reaction energy with the by-product in the gas, from the reactants apart", "eV": {"r²SCAN+rVV10": -0.54, "CCSD(T) on a cluster": -0.67, "HSE06-D3(BJ)": -0.67, "optB88-vdW": -0.63, "rev-vdW-DF2": -0.52, "ωB97M-V": -0.68}, "agreement": "The slab's 5 methods with dispersion agree on the sign, and span 0.16 eV, or 30% of r²SCAN+rVV10's value."}, {"quantity": "the same, with the product in its settled form", "eV": {"r²SCAN+rVV10": -0.8, "HSE06-D3(BJ)": -0.94, "optB88-vdW": -0.88, "rev-vdW-DF2": -0.78, "ωB97M-V": -0.92}, "agreement": "The slab's 5 methods with dispersion agree on the sign, and span 0.16 eV, or 20% of r²SCAN+rVV10's value."}, {"quantity": "desorption energy of the by-product, which includes the surface's relaxation afterwards, with no barrier searched for", "eV": {"r²SCAN+rVV10": 0.89, "CCSD(T) on a cluster": 0.71, "HSE06-D3(BJ)": 0.91, "optB88-vdW": 0.84, "rev-vdW-DF2": 0.81, "ωB97M-V": 0.77}, "agreement": "The slab's 5 methods with dispersion agree on the sign, and span 0.14 eV, or 16% of r²SCAN+rVV10's value."}], "notes": ["Where two minima follow each other on the path, the saddle between them wasn't located. They can differ in conformation or in bonding."], "states": [{"state": "the path's start", "is": "a minimum", "energy_eV": -1.68, "lengths_Å": {"B106–N97": 1.6, "N97–H99": 1.02, "B106–Cl107": 1.86, "H99–Cl107": 2.86, "H99–N103": 2.69}, "bonded_neighbours_Å": {"N97": "H99 1.02, H98 1.03, B106 1.60, Si63 1.88", "H99": "N97 1.02", "N103": "H104 1.01, H105 1.01, Si71 1.72", "B106": "N97 1.60, Cl108 1.84, Cl109 1.85, Cl107 1.86", "Cl107": "B106 1.86"}, "bader_charges_e": {"N97": -1.61, "H99": 0.42, "N103": -1.57, "B106": 2.12, "Cl107": -0.73, "sum over the atoms from the gas": -0.08}, "gap_eV": {"r²SCAN+rVV10": 3.99, "HSE06-D3(BJ)": 4.86}, "dipole_e_Å": -0.29}, {"state": "saddle 1", "is": "a saddle", "energy_eV": -1.27, "lengths_Å": {"B106–N97": 1.55, "N97–H99": 1.36, "B106–Cl107": 1.86, "H99–Cl107": 3.43, "H99–N103": 1.31}, "angles_deg": {"H99–N97–B106": 104, "Cl107–B106–N97": 107}, "imaginary_wavenumber_per_cm": 1124, "bonded_neighbours_Å": {"N97": "H98 1.02, B106 1.55, Si63 1.80", "H99": "N103 1.31", "N103": "H105 1.01, H104 1.02, H99 1.31, Si71 1.79", "B106": "N97 1.55, Cl107 1.86, Cl108 1.87, Cl109 1.89", "Cl107": "B106 1.86"}, "bader_charges_e": {"N97": -1.81, "H99": 0.49, "N103": -1.49, "B106": 2.12, "Cl107": -0.74}, "gap_eV": {"r²SCAN+rVV10": 3.96, "HSE06-D3(BJ)": 4.82}, "dipole_e_Å": -0.31}, {"state": "intermediate 1", "is": "a minimum", "energy_eV": -1.71, "lengths_Å": {"B106–N97": 1.48, "N97–H99": 2.98, "B106–Cl107": 1.86, "H99–Cl107": 4.27, "H99–N103": 1.04}, "bonded_neighbours_Å": {"N97": "H98 1.01, B106 1.48, Si63 1.72", "H99": "N103 1.04", "N103": "H104 1.02, H99 1.04, H105 1.05, Si71 1.82", "B106": "N97 1.48, Cl107 1.86, Cl109 1.93, Cl108 1.94", "Cl107": "B106 1.86"}, "bader_charges_e": {"N97": -1.95, "H99": 0.49, "N103": -1.45, "B106": 2.12, "Cl107": -0.74}, "gap_eV": {"r²SCAN+rVV10": 3.96, "HSE06-D3(BJ)": 4.83}, "dipole_e_Å": -0.38}, {"state": "intermediate 2", "is": "a minimum", "energy_eV": -1.71, "lengths_Å": {"B106–N97": 1.48, "N97–H99": 2.97, "B106–Cl107": 1.93, "H99–Cl107": 2.08, "H99–N103": 1.04}}, {"state": "saddle 2", "is": "a saddle", "energy_eV": -1.41, "lengths_Å": {"B106–N97": 1.41, "N97–H99": 3.08, "B106–Cl107": 2.74, "H99–Cl107": 1.85, "H99–N103": 1.09}, "angles_deg": {"H99–N97–B106": 84, "Cl107–B106–N97": 103}, "imaginary_wavenumber_per_cm": 91, "bonded_neighbours_Å": {"N97": "H98 1.01, B106 1.41, Si63 1.74", "H99": "N103 1.09", "N103": "H104 1.02, H105 1.03, H99 1.09, Si71 1.81", "B106": "N97 1.41, Cl108 1.78, Cl109 1.79", "Cl107": "none"}, "bader_charges_e": {"N97": -1.95, "H99": 0.51, "N103": -1.47, "B106": 2.18, "Cl107": -0.73}, "gap_eV": {"r²SCAN+rVV10": 4.0, "HSE06-D3(BJ)": 4.87}, "dipole_e_Å": -0.53}, {"state": "the path's end", "is": "a minimum", "energy_eV": -1.43, "lengths_Å": {"B106–N97": 1.4, "N97–H99": 3.24, "B106–Cl107": 3.34, "H99–Cl107": 1.81, "H99–N103": 1.12}, "bonded_neighbours_Å": {"N97": "H98 1.01, B106 1.40, Si63 1.76", "H99": "N103 1.12", "N103": "H104 1.02, H105 1.03, H99 1.12, Si71 1.80", "B106": "N97 1.40, Cl109 1.77, Cl108 1.77", "Cl107": "none"}, "bader_charges_e": {"N97": -1.94, "H99": 0.51, "N103": -1.46, "B106": 2.19, "Cl107": -0.77}, "gap_eV": {"r²SCAN+rVV10": 4.0, "HSE06-D3(BJ)": 4.82}, "dipole_e_Å": -0.55}, {"state": "the surface after the step", "is": "a minimum", "lengths_Å": {"B106–N97": 1.38}, "bonded_neighbours_Å": {"N97": "H98 1.01, B106 1.38, Si63 1.77", "N103": "H105 1.01, H104 1.01, Si71 1.70", "B106": "N97 1.38, Cl109 1.77, Cl108 1.78"}, "bader_charges_e": {"N97": -1.93, "N103": -1.6, "B106": 2.18}, "gap_eV": {"r²SCAN+rVV10": 3.9, "HSE06-D3(BJ)": 4.66}, "band_edges_from_the_vacuum_eV": {"r²SCAN+rVV10": {"highest_filled": -5.16, "lowest_empty": -1.26}, "HSE06-D3(BJ)": {"highest_filled": -5.8, "lowest_empty": -1.14}}, "dipole_e_Å": 0.08}, {"state": "the leaving gas", "is": "a molecule of HCl", "lengths_Å": {"H99–Cl107": 1.28}, "bonded_neighbours_Å": {"H99": "Cl107 1.28", "Cl107": "H99 1.28"}, "bader_charges_e": {"H99": 0.29, "Cl107": -0.29}, "homo_lumo_gap_eV": {"r²SCAN+rVV10": 7.77, "HSE06-D3(BJ)": 8.29}}, {"state": "the settled product", "bonded_neighbours_Å": {"N97": "H98 1.01, B106 1.38, Si63 1.77", "N103": "H104 1.01, H105 1.01, Si71 1.72", "B106": "N97 1.38, Cl109 1.78, Cl108 1.78"}, "bader_charges_e": {"N97": -1.93, "N103": -1.54, "B106": 2.18}, "gap_eV": {"r²SCAN+rVV10": 3.91, "HSE06-D3(BJ)": 4.66}, "dipole_e_Å": 0.14}], "vibrations_at_its_top": {"method": "r²SCAN+rVV10, harmonic, with imaginary wavenumbers written as negative", "moving_atoms": "H4BCl3N2", "zero_point_energy_less_the_reactants_eV": -0.0, "wavenumbers_per_cm": [3559, 3459, 3441, 1651, 1600, 1530, 1232, 929, 917, 884, 849, 724, 660, 649, 597, 579, 552, 466, 335, 311, 286, 254, 228, 161, 151, 119, 79, 50, 30, -1089]}, "positions_Å": {"saddle 1": "Si63 1.48 4.22 12.37; Si71 1.30 1.40 13.15; N97 1.38 4.59 14.13; H98 0.63 5.26 14.30; H99 1.00 3.36 14.55; N103 0.86 2.07 14.74; H104 1.57 1.88 15.45; H105 -0.05 1.80 15.09; B106 2.51 4.99 15.12; Cl107 1.77 6.17 16.35; Cl108 3.99 5.78 14.29; Cl109 3.23 3.49 16.03", "the surface after the step": "Si63 1.43 4.24 12.36; Si71 1.29 1.39 13.29; N97 1.28 5.01 13.95; H98 0.32 5.21 14.20; N103 0.94 1.65 14.92; H104 1.13 0.89 15.55; H105 0.14 2.19 15.19; B106 2.20 5.45 14.88; Cl108 1.67 6.25 16.38; Cl109 3.95 5.26 14.66"}, "notes_on_the_results": {"doubts": ["At its path's end the HCl has given its proton to another atom, so its desorption energy includes its forming again."]}}], "rates": {"about": "Rates are by transition-state theory, from each named method's energies on r²SCAN+rVV10's structures, with a value for each temperature. The spread is the range of the methods' logarithms. rev-vdW-DF2 and optB88-vdW are close kin, so their agreement shows little. Gases are ideal, with their translation, rigid rotation, symmetry number and spin. Calculated vibrations are r²SCAN+rVV10's harmonic ones, of the whole molecule and of the surface's light atoms that it engages. A small imaginary one counts as real, and any under 50 cm⁻¹ is raised to that. Every site is taken to cover 0.2 nm², to match the calculated one, to ignore its neighbours and to trap each molecule that strikes it while it's empty. Desorption follows from that by detailed balance. “At once” marks a constant over kT/h, about 10¹³ s⁻¹, where this theory fails and no spread is given. A reaction's rate is how fast an unreacted site is converted for good, if that were its only reaction. A product can fall back until its by-product leaves, or until a further step uses it up, which is assumed to take a second. Only the time that a site spends unreacted is counted, so a rate can exceed that step's. The rate includes the wait for a molecule, so it can't exceed the collisions, and methods that all reach that limit may still differ on the barrier. Tunnelling, other conformers and a weakly bound molecule's free gliding are left out, so the spread isn't the whole error. These are single steps on an ideal face, and not rates of growth.", "celsius": [150, 250, 350, 450], "gas_pressure_Pa": 10, "log10_collisions_with_a_site_per_second": [4.4, 4.3, 4.3, 4.3], "the_whole_molecule": {"vibrations": "calculated", "entropy_of_adsorption_J_per_mol_K_at_250_C_and_1_bar": -178, "desorption": {"log10_prefactor_per_second_at_250_C": 17.4, "arrhenius_activation_energy_eV_at_250_C": {"r²SCAN+rVV10": 1.68, "rev-vdW-DF2": 1.6, "optB88-vdW": 1.69, "HSE06-D3(BJ)": 1.87, "ωB97M-V": 1.74}, "log10_rate_constant_per_second": {"r²SCAN+rVV10": [-2.6, 1.2, 3.8, 5.7], "rev-vdW-DF2": [-1.6, 2.0, 4.5, 6.2], "optB88-vdW": [-2.7, 1.1, 3.7, 5.6], "HSE06-D3(BJ)": [-4.8, -0.6, 2.3, 4.4], "ωB97M-V": [-3.3, 0.7, 3.4, 5.3], "spread": [3.2, 2.6, 2.2, 1.8]}}, "log10_share_of_sites_taken_if_it_did_not_react": {"r²SCAN+rVV10": [0.0, 0.0, -0.1, -1.4], "rev-vdW-DF2": [0.0, 0.0, -0.4, -2.0], "optB88-vdW": [0.0, 0.0, -0.1, -1.4], "HSE06-D3(BJ)": [0.0, 0.0, 0.0, -0.4], "ωB97M-V": [0.0, 0.0, 0.0, -1.1], "spread": [0.0, 0.0, 0.4, 1.6]}}, "reactions": [{"equation": "N–H* + BCl₃ → N–BCl₂* + HCl", "vibrations": "calculated", "over_its_transition_state_from_the_bound_molecule": {"log10_prefactor_per_second_at_250_C": 12.0, "arrhenius_activation_energy_eV_at_250_C": {"r²SCAN+rVV10": 0.45, "rev-vdW-DF2": 0.44, "optB88-vdW": 0.47, "HSE06-D3(BJ)": 0.47, "ωB97M-V": 0.53}, "log10_rate_constant_per_second": {"r²SCAN+rVV10": [6.7, 7.7, 8.4, 8.9], "rev-vdW-DF2": [6.8, 7.8, 8.5, 9.0], "optB88-vdW": [6.4, 7.5, 8.2, 8.8], "HSE06-D3(BJ)": [6.4, 7.5, 8.2, 8.8], "ωB97M-V": [5.7, 6.9, 7.7, 8.3], "spread": [1.1, 0.9, 0.8, 0.7]}}, "log10_reverse_rate_constant_per_second": {"r²SCAN+rVV10": [10.6, 10.9, 11.0, 11.1], "rev-vdW-DF2": [10.9, 11.0, 11.2, 11.3], "optB88-vdW": [10.0, 10.3, 10.6, 10.8], "HSE06-D3(BJ)": [10.8, 11.0, 11.2, 11.3], "ωB97M-V": [10.1, 10.4, 10.6, 10.8], "spread": [0.9, 0.7, 0.6, 0.5]}, "desorption_of_its_by_product": {"log10_prefactor_per_second_at_250_C": 16.2, "arrhenius_activation_energy_eV_at_250_C": {"r²SCAN+rVV10": 0.77, "rev-vdW-DF2": 0.69, "optB88-vdW": 0.72, "HSE06-D3(BJ)": 0.79, "ωB97M-V": 0.65}, "log10_rate_constant_per_second": {"r²SCAN+rVV10": [7.1, 8.9, 10.0, 10.9], "rev-vdW-DF2": [8.0, 9.6, 10.7, 11.4], "optB88-vdW": [7.7, 9.3, 10.4, 11.2], "HSE06-D3(BJ)": [6.8, 8.6, 9.9, 10.7], "ωB97M-V": [8.5, 10.0, 11.0, 11.7], "spread": [1.7, 1.4, 1.1, 1.0]}}, "log10_chance_that_a_colliding_molecule_reacts_before_it_leaves": {"r²SCAN+rVV10": [0.0, 0.0, 0.0, 0.0], "rev-vdW-DF2": [0.0, 0.0, 0.0, 0.0], "optB88-vdW": [0.0, 0.0, 0.0, 0.0], "HSE06-D3(BJ)": [0.0, 0.0, 0.0, 0.0], "ωB97M-V": [0.0, 0.0, 0.0, 0.0], "spread": [0.0, 0.0, 0.0, 0.0]}, "log10_rate_per_site_per_second": {"r²SCAN+rVV10": [3.2, 4.3, 4.3, 4.3], "rev-vdW-DF2": [3.8, 4.3, 4.3, 4.3], "optB88-vdW": [3.9, 4.3, 4.3, 4.3], "HSE06-D3(BJ)": [2.4, 4.3, 4.3, 4.3], "ωB97M-V": [3.9, 4.3, 4.3, 4.3], "spread": [1.5, 0.0, 0.0, 0.0]}}]}, "notes_on_the_results": {"doubts": ["One of the face's protons moved to, or well towards, another atom under the bound molecule. The binding includes that, and no barrier to it was searched for."]}, "run_times": ["placing of the adsorbate's starts, by geometry alone: 2 s on 4 vCPUs (Intel Xeon).", "relaxations with a learned potential, and not DFT, 2 runs (109 atoms): 2 to 39 s each on one shared H100.", "anneals by molecular dynamics, and relaxations with a learned potential, and not DFT, 2 runs (107 to 109 atoms): 52 to 65 s each on one shared H100.", "search for poses with the learned potential PET-MAD-S 1.6.0 and D3 (109 atoms): 1,204 s on 16 vCPUs (AMD EPYC).", "r²SCAN+rVV10 relaxation, with the learned potential PET-MAD choosing the steps, 13 runs (105 to 109 atoms): 28 to 167 s each on 16 vCPUs (AMD EPYC, Intel Xeon).", "r²SCAN+rVV10 single point, with a search for lower electronic states, 14 runs (105 to 109 atoms): 36 to 188 s each on 16 vCPUs (AMD EPYC, Intel Xeon).", "r²SCAN+rVV10 relaxation of a molecule in the DFT code, with the learned potential PET-MAD choosing the steps, 2 runs (2 to 4 atoms): 22 to 65 s each on 8 vCPUs (Intel Xeon).", "r²SCAN+rVV10 single point of a molecule in the DFT code, with a search for lower electronic states, 2 runs (2 to 4 atoms): 34 to 73 s each on 8 vCPUs (Intel Xeon).", "search for the step's paths with the learned potential PET-MAD and D3(BJ) (109 atoms): 6,136 s on 16 vCPUs (AMD EPYC).", "first guesses at the step's saddles with the learned potential PET-MAD and D3(BJ) (109 atoms): 384 s on 16 vCPUs (Intel Xeon).", "searches for saddles and their ends with a learned potential, and not DFT, 3 runs (109 atoms): 32 to 170 s each on one shared H100.", "turning groups about their bonds, with no energies: 3 s on 4 vCPUs (Intel Xeon).", "checks of the proposed structures with the learned potential PET-MAD and D3(BJ) (109 atoms): 285 s on 8 vCPUs (AMD EPYC).", "r²SCAN+rVV10 search for saddles and their ends in the DFT code, with the learned potential PET-MAD choosing the steps (109 atoms): 508 s on 32 vCPUs (Intel Xeon).", "rev-vdW-DF2 single point of a molecule in the DFT code, with a search for lower electronic states, 2 runs (2 to 4 atoms): 13 to 25 s each on 8 vCPUs (Intel Xeon).", "optB88-vdW single point of a molecule in the DFT code, with a search for lower electronic states, 2 runs (2 to 4 atoms): 24 to 57 s each on 8 vCPUs (Intel Xeon).", "HSE06-D3(BJ) single point of a molecule in the DFT code, with a search for lower electronic states, 2 runs (2 to 4 atoms): 29 to 56 s each on 8 vCPUs (Intel Xeon).", "ωB97M-V single point of a molecule in the DFT code, with a search for lower electronic states, 2 runs (2 to 4 atoms): 31 to 131 s each on 8 vCPUs (AMD EPYC, Intel Xeon).", "rev-vdW-DF2 single point, with a search for lower electronic states, 3 runs (105 to 109 atoms): 24 to 51 s each on 16 vCPUs (AMD EPYC).", "optB88-vdW single point, with a search for lower electronic states, 3 runs (105 to 109 atoms): 23 to 45 s each on 16 vCPUs (AMD EPYC).", "HSE06-D3(BJ) single point, with a search for lower electronic states (105 atoms): 13 s on one H200.", "ωB97M-V single point, with a search for lower electronic states (105 atoms): 25 s on one H200.", "rev-vdW-DF2 single points on 6 structures in the DFT code, with a search for lower electronic states (109 atoms): 429 s on 16 vCPUs (Intel Xeon).", "optB88-vdW single points on 6 structures in the DFT code, with a search for lower electronic states (109 atoms): 563 s on 16 vCPUs (Intel Xeon).", "HSE06-D3(BJ) single points on 6 structures in the DFT code, with a search for lower electronic states (109 atoms): 1,964 s on 16 vCPUs (Intel Xeon).", "ωB97M-V single points on 6 structures in the DFT code, with a search for lower electronic states (109 atoms): 2,427 s on 16 vCPUs (AMD EPYC).", "r²SCAN+rVV10 force constants by finite differences in the DFT code, 7 runs (105 to 109 atoms): 101 to 685 s each on 16 vCPUs (AMD EPYC, Intel Xeon).", "r²SCAN+rVV10 force constants by finite differences in the DFT code, 2 runs (2 to 4 atoms): 50 to 57 s each on 8 vCPUs (AMD EPYC, Intel Xeon).", "HSE06-D3(BJ) single point, with a search for lower electronic states, 2 runs (107 to 109 atoms): 123 to 211 s each on 16 vCPUs (AMD EPYC, Intel Xeon).", "ωB97M-V single point, with a search for lower electronic states, 2 runs (107 to 109 atoms): 349 to 370 s each on 16 vCPUs (AMD EPYC).", "single points of a molecule or a capped cluster in HSE06-D3(BJ), ωB97M-V, r²SCAN+rVV10, in a triple-zeta basis, in the DFT code, 9 runs (2 to 18 atoms): 5 to 26 s each on 8 vCPUs (AMD EPYC, Intel Xeon).", "CCSD(T) of a molecule or a capped cluster in a triple-zeta basis, with MP2 in a quadruple-zeta one, in the DFT code, 3 runs (2 to 14 atoms): 5 to 112 s each on 8 vCPUs (AMD EPYC, Intel Xeon).", "CCSD(T) of a molecule or a capped cluster in a triple-zeta basis, with MP2 in a quadruple-zeta one, in the DFT code, 6 runs (16 to 18 atoms): 66 to 199 s each on 16 vCPUs (AMD EPYC, Intel Xeon)."]}